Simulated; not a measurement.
{"formula": "YAu4Al8Si", "space_group": "I4/mmm", "property": "electric field gradients and quadrupole couplings", "method": {"name": "r²SCAN", "program": "dft", "known_error": "These runs use's own PAW data, which differ from the ground state's."}, "notes": ["The gradients are for atoms at rest. Vzz is the tensor's principal value of largest size. A coupling is the size of eQVzz/h, for the isotope's tabulated quadrupole moment Q (Stone, IAEA, INDC(NDS)-0833, 2021). A site's number counts its element's sites in the structure's order.", "Spin–orbit coupling is left out, which can move the gradients at and beside Au. In our tests it moved some heavy elements' by next to nothing, and Bi's in Bi₂Se₃ by over half."], "caution": "Some of these results are doubtful; see the notes after them.", "structure": {"cell": {"a": 5.97, "c": 28.731}, "sites": [["Y", "4d", 0, 0.5, 0.25], ["Au", "2a", 0, 0, 0], ["Au", "2b", 0, 0, 0.5], ["Au", "4e", 0, 0, 0.2079], ["Au", "8g", 0, 0.5, 0.1051], ["Al", "16m", 0.2499, 0.2499, 0.3433], ["Al", "16m", 0.2499, 0.2499, 0.4475], ["Si", "4e", 0, 0, 0.292]], "relaxed_in": "r²SCAN", "starting_structure": "a guess, made by putting other elements into another crystal's structure, and relaxing or resizing it with learned potentials"}, "values": {"sites": {"Y": {"Vzz_1e21_V_per_m2": 5.2, "asymmetry": 0.0}, "Au1": {"Vzz_1e21_V_per_m2": -3.34, "asymmetry": 0.0, "Vzz_axis": "along c", "isotope": "197Au", "quadrupole_coupling_size_MHz": 44.2, "highest_NQR_line_MHz": 22.1}, "Au2": {"Vzz_1e21_V_per_m2": -2.87, "asymmetry": 0.0, "Vzz_axis": "along c", "isotope": "197Au", "quadrupole_coupling_size_MHz": 38.0, "highest_NQR_line_MHz": 19.0}, "Au3": {"Vzz_1e21_V_per_m2": -4.49, "asymmetry": 0.0, "Vzz_axis": "along c (towards a neighbouring Si)", "isotope": "197Au", "quadrupole_coupling_size_MHz": 59.4, "highest_NQR_line_MHz": 29.7}, "Au4": {"Vzz_1e21_V_per_m2": 6.91, "asymmetry": 0.09, "Vzz_axis": "along c", "isotope": "197Au", "quadrupole_coupling_size_MHz": 91.3, "highest_NQR_line_MHz": 45.7}, "Al1": {"Vzz_1e21_V_per_m2": 1.42, "asymmetry": 0.26, "isotope": "27Al", "quadrupole_coupling_size_MHz": 5.04, "highest_NQR_line_MHz": 1.49}, "Al2": {"Vzz_1e21_V_per_m2": 0.22, "asymmetry": 0.48, "isotope": "27Al", "quadrupole_coupling_size_MHz": 0.774, "highest_NQR_line_MHz": 0.223}, "Si": {"Vzz_1e21_V_per_m2": -1.31, "asymmetry": 0.0}}}, "ground_state": {"method": "r²SCAN", "program": "dft", "energy_above_hull_meV_per_atom": 0, "magnetic_order": "none"}, "notes_on_the_results": {"notes": ["At Au1, a coarser mesh of k-points changes the gradient by 11%.", "At Au2, a coarser mesh of k-points changes the gradient by 21%.", "At Au4, a coarser mesh of k-points changes the gradient by 23%.", "By Löwdin's projections in the DFT code, Au1's d orbitals hold 9.49 electrons, and dxy + dx²−y² − (dxz + dyz)/2 − dz² is +0.01, with z along the axis of Vzz; Au3's d orbitals hold 9.52 electrons, and dxy + dx²−y² − (dxz + dyz)/2 − dz² is +0.02, with z along the axis of Vzz; Au4's d orbitals hold 9.49 electrons, and dxy + dx²−y² − (dxz + dyz)/2 − dz² is 0.00, with z along the axis of Vzz. These counts move charge from anions to cations, so they compare only between sites with like neighbours, and to about 0.03 electron. A positive imbalance makes Vzz more positive, but uneven p orbitals, which aren't counted, often outweigh it.", "The gradient at Au1, Au2, Au3 and Au4 is less sure than the known error says. Those of linear gold(I) were 11 to 38% too small, and those of square-planar gold(III) up to 1.9 mm/s off, most of all where the measured one is near zero.", "At Y, Al1, Al2 and Si, a coarser mesh of k-points may change the gradient by up to a quarter, or by 0.04 × 10²¹ V/m² where it is small."]}, "run_times": {"this_property": ["r²SCAN single point with electric field gradients (28 atoms, 243 k-points): 1.7 min on 4 vCPUs (Intel Xeon).", "r²SCAN single point with electric field gradients on a coarser k-mesh as a check (28 atoms, 100 k-points): 48 s on 4 vCPUs (Intel Xeon).", "r²SCAN single point (28 atoms, 243 k-points): 24 s on 16 vCPUs (AMD EPYC).", "Together these used 16 vCPU-minutes."]}}